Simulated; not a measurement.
{"formula": "Sr2Ti7O16", "space_group": "R-3", "property": "quasiparticle band gap", "method": {"name": "G₀W₀ from r²SCAN with the DFT code's correction for the incomplete basis, without phonons or spin–orbit coupling, but for the values that name the coupling", "program": "The DFT code, with the basis correction from", "known_error": "In our tests on 28 compounds of Ti, V or Cr, G₀W₀ from r²SCAN with the basis correction and the self-energy's diagonal alone missed 9 measured band gaps by 0.3 eV on average (by 6% in the median) and by 0.9 at worst, and was too wide in 7 and too narrow in 2. It lay from 0.27 eV below to 2.61 eV above the 19 measured optical gaps, which excitons can lower, and differed from them by 32% in the median. Spin–orbit coupling was included in 24 of those tests."}, "notes": ["For the gap with spin–orbit coupling, each band edge is moved as the coupling moves it in r²SCAN.", "Excitons absorb light below this gap: by some tens of meV in a covalent semiconductor, by up to several tenths of an eV in an oxide, and by 1 to 4 eV where molecular ions or separate groups, such as NO₂⁻ or VO₄³⁻, hold them.", "Coordinates of k are in the reciprocal axes of the conventional cell."], "caution": "Some of these results are doubtful; see the notes after them.", "structure": {"cell": {"a": 6.094, "c": 25.025}, "sites": [["Sr", "6c", 0, 0, 0.3333], ["Ti", "3a", 0, 0, 0], ["Ti", "18f", 0.0007, 0.3731, 0.8831], ["O", "6c", 0, 0, 0.2323], ["O", "6c", 0, 0, 0.4322], ["O", "18f", 0.0059, 0.2699, 0.9551], ["O", "18f", 0.0171, 0.2837, 0.1373]], "relaxed_in": "r²SCAN", "starting_structure": "a guess, made by putting other elements into a known structure and scaling its cell"}, "values": {"band_gap_eV": 3.96, "gap_type": "indirect, but nearly direct", "valence_top_at": "zone-boundary point k = (0, 0, 1.5)", "conduction_bottom_at": "zone-boundary point k = (0, 0.5, 1)", "least_direct_gap_eV": 4.02, "least_direct_gap_at": "zone-boundary point k = (0, 0, 1.5)", "numerical_error_eV": 0.25, "quasiparticle_weight_at_valence_top": 0.73, "quasiparticle_weight_at_conduction_bottom": 0.73, "gap_between_the_same_states_in_r²SCAN_eV": 2.98, "gap_between_the_same_states_with_bare_exchange_eV": null, "band_gap_with_spin_orbit_eV": 3.96, "least_direct_gap_with_spin_orbit_eV": 4.02}, "ground_state": {"method": "r²SCAN", "program": "dft", "energy_above_hull_meV_per_atom": 69, "band_gap_eV": 2.97, "magnetic_order": "none"}, "notes_on_the_results": {"notes": ["Other k-points, in another valley or along a flat band, lie so near an edge in energy that whether the gap is direct is too close to tell. Taken at face value, the valence band is 0.05 eV lower at Γ than at the zone-boundary point k = (0, 0, 1.5), and the conduction band is about as high at a point near k = (0.33, −0.05, 1.44) as at the zone-boundary point k = (0, 0.5, 1).", "In r²SCAN the conduction-band bottom is at a point near k = (0.33, −0.05, 1.44), where G₀W₀'s band is too near its own bottom to tell which is lower.", "On 25 k-points, with the screening and the empty bands cut off at 100 eV, G₀W₀'s gap is an unconverged 4.09 eV between the final edge states. Extrapolating the mesh, from 8 and 25 points, changes that by −0.02 eV. The DFT code's own correction for the incomplete basis, taken from two further runs on that finer mesh, one without it and one with it and with the program's own choice of bands and screening cutoff, changes it by −0.11 eV. An edge lies between the mesh's points, where the correction is interpolated. The numerical error is about ±0.25 eV, mostly from the basis. The basis's share of that error isn't measured for this crystal, but is taken as 40% of the correction, and at least 0.25 eV.", "An edge lies at a k-point that only the coarser mesh has, so the gap with bare exchange isn't given.", "The compact d levels of Ti converge very slowly with the basis in GW, so where they form a band edge, the gap rests on the DFT code's correction for that basis, and may be off by a few tenths of an eV. Its accuracy isn't established for Ti, where the error may be larger.", "Spin–orbit coupling changes r²SCAN's gap by under 0.02 eV.", "As is usual, this G₀W₀ takes only the self-energy's diagonal, and linearises the quasiparticle equation. The weights Z are from the runs without the basis correction.", "The DFT code gives the quasiparticle levels and their correction for the basis, and our own scripts extrapolate them in k-points and interpolate them onto a denser mesh of k-points."]}, "run_times": {"this_property": ["G₀W₀@r²SCAN quasiparticle energies with their ground state (25 atoms, 2×2×2 k-mesh, 709 bands, 100 eV screening cutoff): 45 s on 4 vCPUs (AMD EPYC).", "G₀W₀@r²SCAN quasiparticle energies with their ground state (25 atoms, 25 k-points, 709 bands, 100 eV screening cutoff): 25 s on 16 vCPUs (AMD EPYC).", "r²SCAN single point with band energies, 2 runs (25 atoms, 49 k-points): 11 s (bands at 4 k-points) and 12 s (bands at 2 k-points) on 4 vCPUs (AMD EPYC).", "G₀W₀@r²SCAN quasiparticle energies without the basis correction, with their ground state (25 atoms, 25 k-points, 709 bands, 100 eV screening cutoff): 84 s on 4 vCPUs (Intel Xeon).", "G₀W₀@r²SCAN quasiparticle energies with the basis correction, with their ground state (25 atoms, 25 k-points, 525 bands, 100 eV screening cutoff): 2.0 min on 4 vCPUs (Intel Xeon).", "r²SCAN+SOC single point with band energies (25 atoms, 49 k-points, with a search for the band edges over many further k-points): 23 s on 16 vCPUs (AMD EPYC).", "Together these used 31 vCPU-minutes."]}}